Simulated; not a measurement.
{"material": "amorphous Ge₂₃In₁₅Te₆₂", "nominal_atomic_percent": {"Ge": 23.0, "In": 15.0, "Te": 62.0}, "how_its_cells_were_made": "A learned potential (a NEP) cooled 6 melts of about 101 atoms (starting temperature 1200 K) at 0.7 K/ps, under 0.3 GPa, and another, PET-MAD, annealed them. VASP, in r²SCAN+rVV10 without spin, then relaxed each glass's atoms and volume at 0 K. The melts were cooled under a load, which was chosen to bring six trial glasses near their measured densities. So fast a quench leaves more disorder than a real glass has, and the composition may really crystallise or unmix.", "remarks": ["Some of these results are doubtful; see the notes after them."], "cell": "Number 5 of 5. One cell's values scatter about the glass's.", "atoms_in_the_cell": {"Ge": 23, "In": 16, "Te": 63}, "structure": {"method": "A learned potential's quench, last relaxed in r²SCAN+rVV10 by our DFT code.", "cubic_cell_side_angstrom": 15.052, "positions_angstrom": {"Ge": [[10.13, 10.98, 5.34], [5.4, 8.49, 13.98], [9.83, 1.36, 9.07], [10.99, 6.17, 5.87], [14.48, 10.98, 2.96], [0.54, 0.35, 4.61], [1.33, 14.01, 12.51], [6.86, 1.67, 13.24], [11.89, 9.8, 3.79], [13.66, 14.3, 3.41], [7.64, 10.7, 11.7], [11.18, 8.97, 9.48], [12.52, 4.1, 8.82], [14.09, 13.18, 12.47], [4.65, 6.54, 6.25], [1.88, 10.1, 5.46], [5.44, 3.88, 5.05], [3.23, 7.85, 2.52], [12.21, 4.96, 14.87], [7.13, 14.36, 9.97], [0.83, 7.24, 2.7], [6.8, 12.18, 4.78], [4.68, 5.92, 2.11]], "In": [[14.94, 11.32, 9.56], [1.23, 5.04, 4.29], [9.76, 9.57, 14.66], [0.23, 7.77, 7.98], [4.01, 11.53, 11.8], [1.55, 9.8, 14.03], [7.2, 1.67, 1.54], [14.35, 0.61, 8.37], [4.48, 0.25, 5.21], [8.82, 13.02, 2.03], [7.93, 8.99, 7.42], [8.39, 5.95, 14.82], [12.01, 2.23, 5.13], [5.83, 6.4, 10.33], [14.54, 2.56, 12.11], [4.89, 2.86, 9.34]], "Te": [[4.87, 12.78, 6.41], [7.28, 4.37, 8.76], [10.62, 2.88, 14.47], [9.74, 11.11, 8.04], [12.59, 6.18, 10.57], [7.84, 8.08, 11.5], [12.69, 14.54, 14.18], [9.81, 6.97, 8.1], [3.48, 4.95, 10.62], [7.59, 0.48, 7.75], [9.18, 13.45, 4.88], [7.52, 8.41, 0.86], [9.84, 3.87, 5.68], [0.03, 3.16, 9.37], [10.49, 7.37, 3.64], [14.18, 10.55, 12.31], [9.06, 3.95, 1.64], [1.1, 14.18, 6.85], [13.11, 12.36, 5.04], [13.44, 5.65, 6.69], [6.91, 1.52, 4.34], [5.32, 8.35, 8.25], [7.01, 4.54, 12.76], [4.59, 5.84, 14.57], [11.72, 0.82, 2.75], [3.84, 9.7, 0.86], [7.75, 9.68, 4.68], [1.3, 4.32, 0.34], [9.0, 3.67, 10.84], [11.78, 0.3, 7.2], [10.99, 11.19, 1.59], [8.84, 14.95, 0.05], [14.39, 2.64, 1.44], [14.84, 2.75, 5.44], [6.08, 12.5, 2.34], [6.34, 11.79, 9.65], [1.71, 1.38, 13.3], [14.88, 8.61, 4.76], [14.51, 5.15, 13.42], [2.31, 13.22, 10.22], [13.19, 13.56, 10.04], [4.14, 8.81, 4.79], [12.02, 1.42, 11.97], [2.1, 10.14, 8.1], [10.86, 7.0, 13.82], [10.11, 11.16, 12.35], [1.92, 11.97, 3.71], [14.65, 13.35, 1.2], [0.11, 7.2, 10.72], [6.19, 11.68, 13.59], [9.48, 14.46, 10.96], [6.86, 5.92, 3.47], [12.9, 4.8, 2.35], [3.48, 3.73, 3.05], [2.52, 12.58, 14.29], [13.16, 9.7, 7.78], [4.92, 1.79, 0.01], [3.54, 2.27, 6.94], [2.11, 5.81, 6.94], [5.19, 0.68, 11.22], [2.63, 0.35, 3.06], [3.09, 8.86, 11.77], [14.7, 8.35, 0.63]]}}, "density": {"method": "The volume that VASP's r²SCAN+rVV10 gave after the learned potential's quench.", "known_error": "It was about 4% under the measured density in 32 chalcogenide glasses and films.", "g_per_cm3": 5.62}, "thermal_conductivity": {"method": "Calculated by the harmonic theory of Allen and Feldman, in r²SCAN+rVV10 without spin, by our plane-wave PAW DFT code. That relaxed the cell's atoms again at its volume, to 0.003 eV/Å, and found its force constants by perturbation theory, at 300 eV and Γ. They were interpolated to 4×4×4 wavevectors, with the long-ranged forces of the Born charges. A mode's diffusivity sums its couplings to the others by the heat flux, and we gave that sum's delta function a Gaussian's standard deviation of 0.3 meV, which is four spacings of the lower half of the modes. The modes have Bose–Einstein statistics, and the structure is frozen at every temperature. Anharmonicity, the long free paths of sound waves, any electrons' heat and a film's interfaces are left out.", "known_error": "It usually reads low, and it failed its check on changes. For about 35 chalcogenide glasses and films at room temperature, it gave a median of about 0.75 of the measured value, and 0.6 to 1.15 for eight in ten. Most bulk selenides read about 0.7, as did Ge₂Sb₂Te₅, the best-measured film, while one laboratory's films and two Te-rich glasses mostly read high. It followed the changes among bulk Ge–Ga–Se glasses, but among like tellurides it did worse than assuming none. Other temperatures are unchecked, and many such glasses soften or crystallise below 600 K.", "at_300_k_w_per_m_k": 0.14, "along_x_y_and_z_at_300_k_w_per_m_k": [0.127, 0.157, 0.136], "by_temperature_w_per_m_k": {"100 K": 0.131, "150 K": 0.137, "200 K": 0.139, "250 K": 0.14, "300 K": 0.14, "400 K": 0.141, "500 K": 0.141, "600 K": 0.141}}, "dielectric_response": {"method": "Perturbation theory in r²SCAN+rVV10 by our DFT code, on one shifted k-point, with the ions' part from the harmonic modes at Γ. One soft mode can dominate that part in a cell.", "known_error": "These weren't checked against measurements, and defect levels in a quenched cell's gap can inflate them. In 99 chalcogenide cells the electronic constant was a median 6% above that of a method in VASP, and the static one 9%. In this cell, the program warned that the k-points may be too few for this response.", "electronic_dielectric_constant": 15.4, "static_dielectric_constant": 28.6, "mean_born_charges_e": {"Ge": 2.04, "In": 3.04, "Te": -1.52}}, "notes_on_the_results": {"remarks": ["1 of the 6 melts ended with crystallites or stacked layers, and is left out."]}, "run_times": ["r²SCAN+rVV10 relaxation, perturbation theory with a field and Allen–Feldman sums in our DFT code (102 atoms): 3,072 s on 16 vCPUs (AMD EPYC)."]}